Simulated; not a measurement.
{"formula": "BaSr6Bi3Fe3O16", "space_group": "I4mm", "property": "relaxed structure and formation energy", "method": {"name": "r²SCAN+U (U = 2.5 eV on Fe)", "program": "dft", "known_error": "On oxides and halides with a U in our tests, it missed measured formation enthalpies by 0.03 eV per atom and volumes by 1% on average. Its competing phases and elements may have used any of our builds. Put on one zero, their energies agreed within 0.13 meV per atom in nine of ten, but about one magnetic run in fifty ended in another state."}, "notes": ["The values with spin–orbit coupling rest on a further run, with no atom moved and the spins started along c. All the others leave it out. In our tests on four compounds of Pb, formation energies lay 0.12 eV per atom below measured enthalpies on average without the coupling, and 0.03 below with it.", "The hull is built from a list of measured and predicted phases of these elements, in the same method. Most of those were relaxed by a learned potential and then loosely by DFT, which in a few left the potential's cell as it was.", "The energies of the metals with a U, and of O₂, F₂ and Cl₂, each have a shift that is fitted to measured formation enthalpies.", "The states at the Fermi level are averaged over about 0.1 eV.", "A label such as Sr1 counts that element's sites, in the structure's order.", "Our list of phases has no other structure of this formula, so none was compared.", "r²SCAN+U can choose the wrong magnetic order, or give one to a crystal that really has none."], "caution": "Some of these results are doubtful; see the notes after them.", "values": {"formation_energy_eV_per_atom": -2.27, "energy_above_hull_meV_per_atom": 96, "band_gap_eV": 0.0, "states_at_fermi_level_per_eV_per_atom": 0.13, "unenhanced_sommerfeld_coefficient_mJ_per_K2_per_mol_of_atoms": 0.3, "density_g_per_cm3": 6.39, "volume_Å3_per_atom": 15.36, "magnetic_order": "antiferromagnetic", "kind_of_order_is_decided_in_this_method": true, "net_moment_μB_per_formula_unit": 0.0, "formation_energy_with_spin_orbit_eV_per_atom": -2.235, "band_gap_with_spin_orbit_eV": 0.0, "states_at_fermi_level_with_spin_orbit_per_eV_per_atom": 0.14, "dimensions_of_bonding": 2, "is_polar": true, "nearest_neighbours_Å": {"Fe–O": 1.91, "Bi–O": 2.0, "Sr–O": 2.49, "Ba–O": 2.62}, "neighbours": {"Ba": "6 O (1 at 2.62, 4 at 2.67 and 1 at 2.99 Å) [BaO₆ octahedron, uneven bonds, angles 84 to 96°]", "Sr1, Sr2, Sr3, Sr5 and Sr6": "9 O at 2.49 to 2.87 Å", "Sr4": "9 O (1 at 2.53, 4 at 2.66 and 4 at 2.80 Å)", "Bi1, Bi2 and Bi3": "5 O (1 at 2.00 to 2.01 and 4 at 2.66 Å)", "Fe1, Fe2 and Fe3": "5 O at 1.91 to 1.94 Å [FeO₅ square pyramid]", "O1": "4 Bi at 2.66 Å, 1 Sr at 2.87 Å and 1 Ba at 2.99 Å", "O2 and O7": "1 Fe at 1.94 Å and 5 Sr at 2.49 to 2.67 Å", "O3, O6 and O9": "1 Bi at 2.00 to 2.01 Å and 4 Sr at 2.78 to 2.79 Å", "O4 and O8": "4 Bi at 2.66 Å and 1 Sr at 2.79 to 2.80 Å", "O5": "1 Sr at 2.53 Å and 4 Ba at 2.67 Å", "O10": "1 Fe at 1.93 Å, 1 Ba at 2.62 Å and 4 Sr at 2.66 Å", "O11, O12 and O13": "2 Fe at 1.91 Å (158° apart) and 4 Sr at 2.52 to 2.80 Å"}, "shortest_distances_of_other_pairs_Å": {"Sr–Fe": 3.13, "Sr–Sr": 3.72, "Ba–Ba": 3.75, "Bi–Bi": 3.75, "Fe–Fe": 3.75, "Ba–Sr": 3.88, "Sr–Bi": 3.89}, "lowest_mixture_of_other_formulas": [{"formula": "Sr3Fe2O6", "space_group": "I4/mmm", "share_of_atoms": 0.379, "formation_energy_eV_per_atom": -2.55, "structure_is_from": "the Materials Project"}, {"formula": "Sr2Bi2O5", "space_group": "Pnma", "share_of_atoms": 0.31, "formation_energy_eV_per_atom": -2.212, "structure_is_from": "the Materials Project"}, {"formula": "Ba2Bi2O5", "space_group": "P2_1/c", "share_of_atoms": 0.155, "formation_energy_eV_per_atom": -2.173, "structure_is_from": "the Materials Project"}, {"formula": "Sr2Fe2O5", "space_group": "Ima2", "share_of_atoms": 0.155, "formation_energy_eV_per_atom": -2.415}], "energy_above_that_mixture_meV_per_atom": 96}, "structure": {"cell": {"a": 3.755, "c": 63.175}, "sites": [["Ba", "2a", 0, 0, -0.0008], ["Sr", "2a", 0, 0, 0.092], ["Sr", "2a", 0, 0, 0.1508], ["Sr", "2a", 0, 0, 0.3948], ["Sr", "2a", 0, 0, 0.4545], ["Sr", "2a", 0, 0, 0.6946], ["Sr", "2a", 0, 0, 0.7535], ["Bi", "2a", 0, 0, 0.2985], ["Bi", "2a", 0, 0, 0.5469], ["Bi", "2a", 0, 0, 0.8499], ["Fe", "2a", 0, 0, 0.2209], ["Fe", "2a", 0, 0, 0.6245], ["Fe", "2a", 0, 0, 0.9273], ["O", "2a", 0, 0, 0.0466], ["O", "2a", 0, 0, 0.1903], ["O", "2a", 0, 0, 0.2667], ["O", "2a", 0, 0, 0.3506], ["O", "2a", 0, 0, 0.4946], ["O", "2a", 0, 0, 0.5787], ["O", "2a", 0, 0, 0.6552], ["O", "2a", 0, 0, 0.7977], ["O", "2a", 0, 0, 0.8816], ["O", "2a", 0, 0, 0.9578], ["O", "4b", 0, 0.5, 0.1186], ["O", "4b", 0, 0.5, 0.2268], ["O", "4b", 0, 0.5, 0.4215]], "relaxed_in": "r²SCAN+U (U = 2.5 eV on Fe)", "before_relaxation": {"source": "a calculated one from the Materials Project", "space_group": "I4mm", "cell": {"a": 3.815, "c": 62.611}, "sites": [["Ba", "2a", 0, 0, 0], ["Sr", "2a", 0, 0, 0.0909], ["Sr", "2a", 0, 0, 0.1508], ["Sr", "2a", 0, 0, 0.3938], ["Sr", "2a", 0, 0, 0.454], ["Sr", "2a", 0, 0, 0.6953], ["Sr", "2a", 0, 0, 0.7554], ["Bi", "2a", 0, 0, 0.3005], ["Bi", "2a", 0, 0, 0.546], ["Bi", "2a", 0, 0, 0.8491], ["Fe", "2a", 0, 0, 0.2225], ["Fe", "2a", 0, 0, 0.6236], ["Fe", "2a", 0, 0, 0.9264], ["O", "2a", 0, 0, 0.0457], ["O", "2a", 0, 0, 0.1911], ["O", "2a", 0, 0, 0.2675], ["O", "2a", 0, 0, 0.3493], ["O", "2a", 0, 0, 0.498], ["O", "2a", 0, 0, 0.5791], ["O", "2a", 0, 0, 0.6551], ["O", "2a", 0, 0, 0.8006], ["O", "2a", 0, 0, 0.8823], ["O", "2a", 0, 0, 0.9577], ["O", "4b", 0, 0.5, 0.1186], ["O", "4b", 0, 0.5, 0.2277], ["O", "4b", 0, 0.5, 0.4216]]}}, "notes_on_the_results": {"notes": ["DFT reaches this structure both by itself and after a learned potential has taken the relaxation's first steps. No distortion of lower symmetry was looked for, except any that an order of spins or orbitals brings, so the crystal may be unstable against one.", "Through its 6 O, Ba shares edges with 4 Ba and 4 Sr, and corners with 4 Ba (Ba–O–Ba 167°), 1 Sr, 4 Bi and 1 Fe. Through its 9 O, each Sr shares faces with 5 Sr and 0 to 4 Fe, edges with 0 to 4 Ba, 0 to 4 Sr, 0 to 4 Bi and 0 to 4 Fe, and corners with 0 to 1 Ba, 8 Sr and 0 to 1 Fe. Through their 5 O, Bi1 and Bi3 each share edges with 4 Sr and 4 Bi, and corners with 4 Bi (Bi–O–Bi 178°). Through its 5 O, Bi2 shares edges with 4 Sr and 4 Bi, and corners with 4 Ba and 4 Bi (Bi–O–Bi 179°). Through their 5 O, Fe1 and Fe2 each share faces with 4 Sr, edges with 4 Sr, and corners with 1 Sr and 4 Fe (Fe–O–Fe 158°). Through its 5 O, Fe3 shares faces with 4 Sr, edges with 4 Sr, and corners with 1 Ba and 4 Fe (Fe–O–Fe 158°).", "The strongest bonds, judged by their lengths, form layers, and the shortest contact between those is Bi–O at 3.29 Å.", "The formation energy is relative to bcc Ba, fcc Sr (ferromagnetic in r²SCAN, unlike the real metal; the moments lower that metal by about 8 meV per Sr atom), rhombohedral Bi, Fe's fitted energy and O₂'s fitted energy.", "Against the structure on which the magnetic orders were first compared, the lowest one's relaxation strains the crystal by up to 1.2% and shifts atoms by up to 0.10 Å.", "Occupations of the d shells' natural orbitals, out of 1 for each spin, with U = 2.5 eV on Fe: Fe1, majority 1.00 × 2, 0.99 × 2, 0.96 and minority 0.30, 0.23, 0.16, 0.15, 0.12; Fe2, majority 1.00 × 2, 0.99 × 2, 0.97 and minority 0.30, 0.23, 0.16 × 2, 0.12; Fe3, majority 1.00, 0.99 × 3, 0.95 and minority 0.30, 0.23, 0.15 × 2, 0.12.", "The electrons with a U may settle in several states, and this is the lowest that a search found in this cell.", "The crystal comes out as a metal with its U, which suits insulators: a U favours moments, and an order of charges or orbitals that would open a gap can be missed."]}, "run_times": {"relaxation_and_ground_state": ["The learned potential PET-OMat, first guess at the structure, which DFT may not use (29 atoms): 17 s on 4 vCPUs (AMD EPYC).", "r²SCAN+U single point, 17 runs (spin-polarised): from 26 s (29 atoms, 49 k-points) to 4.8 min (58 atoms, 100 k-points, light settings) on 16 vCPUs (Intel Xeon), summing to 25 min.", "r²SCAN+U single point, 2 runs (29 atoms): 58 s (81 k-points, light settings) and 2.5 min (49 k-points, spin-polarised) on 4 vCPUs (Intel Xeon).", "r²SCAN+U search for the lowest filling of the orbitals, 2 runs (29 atoms, 25 k-points, spin-polarised, light settings): 9.5 to 9.7 min each on 4 vCPUs (Intel Xeon).", "r²SCAN+U search for the lowest filling of the orbitals (58 atoms, 9 k-points, spin-polarised, light settings): 1.9 min on 16 vCPUs (Intel Xeon).", "r²SCAN+U relaxation, 5 runs (spin-polarised): from 74 s (29 atoms, 49 k-points, 6 steps) to 10 min (58 atoms, 49 k-points, 9 steps) on 16 vCPUs (Intel Xeon), summing to 29 min.", "r²SCAN+U single point with band energies (58 atoms, 160 k-points, bands at 77 k-points, spin-polarised): 10 min on 16 vCPUs (Intel Xeon).", "r²SCAN+U single point with density of states (58 atoms, 42 k-points, 336-point k-mesh for the density of states, spin-polarised): 13 min on 16 vCPUs (Intel Xeon).", "r²SCAN+U+SOC single point with density of states (58 atoms, 42 k-points, 336-point k-mesh for the density of states): 21 min on 16 vCPUs (Intel Xeon).", "Together these used 28 vCPU-hours."]}}